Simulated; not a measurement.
{"formula": "CaLa2Bi9", "space_group": "P4/mmm", "property": "plasma frequency and Fermi velocity", "method": {"name": "r²SCAN+rVV10", "program": "The DFT code and BoltzTraP2 26.3.1", "known_error": "In our tests on 28 metals, its plasma frequencies missed the measured ones by 13% in the median and were mostly too high, most of all in the magnets Fe and FeSn, at 1.7 and 2.6 times the measured."}, "notes": ["BoltzTraP2 interpolated the bands from 980 irreducible k-points. The sums over the Fermi surface are at 300 K, without spin–orbit coupling. The plasma frequency is Drude's, unscreened. All electrons are taken to have one mean free path λ, which isn't calculated. Correlations that make electrons heavier are left out."], "caution": "The crystal's structure or ground state is in some doubt; see the notes after the results.", "structure": {"cell": {"a": 4.94, "c": 15.048}, "sites": [["Ca", "1a", 0, 0, 0], ["La", "2g", 0, 0, 0.3354], ["Bi", "1c", 0.5, 0.5, 0], ["Bi", "2e", 0, 0.5, 0.5], ["Bi", "2h", 0.5, 0.5, 0.3323], ["Bi", "4i", 0, 0.5, 0.1638]], "relaxed_in": "r²SCAN+rVV10", "starting_structure": "a calculated one from the Alexandria database"}, "values": {"plasma_frequency_eV": 5.25, "rms_fermi_velocity_1e5_m_per_s": 7.84, "resistivity_times_mean_free_path_1e-16_ohm_m2": 15.2, "lowest_plasma_frequency_eV": 4.49, "highest_plasma_frequency_eV": 5.59, "resistivity_times_mean_free_path_along_best_axis_1e-16_ohm_m2": 13.8, "resistivity_times_mean_free_path_along_worst_axis_1e-16_ohm_m2": 19.2}, "ground_state": {"method": "r²SCAN+rVV10", "program": "dft", "energy_above_hull_meV_per_atom": 35, "magnetic_order": "none"}, "notes_on_the_results": {"notes": ["The plasma frequency is 5.59 eV in the ab plane and 4.49 along c, with a root mean square of 5.25. On their own k-mesh, these sums have 0.52 states per eV and atom at the Fermi level.", "The resistivity times λ is 13.8 × 10⁻¹⁶ Ω m² in the ab plane and 19.2 along c, with a harmonic mean of 15.2.", "The remaining notes are on the crystal's structure and ground state.", "Spin–orbit coupling takes the ground state's density of states at the Fermi level from 0.53 to 0.69 per eV per atom. So large a change may come from a sharp peak, and is then unreliable."]}, "run_times": {"this_property": ["r²SCAN+rVV10 single point with band energies, 9 runs (12 atoms, 128 k-points): from 10 s (bands at 30 k-points) to 63 s (bands at 980 k-points) on 16 vCPUs (AMD EPYC), summing to 5.5 min.", "BoltzTraP2, band interpolation and Boltzmann transport, 5 runs (12 atoms): from 7 s (7 bands, 30 irreducible k-points) to 20 s (10 bands, 980 irreducible k-points) on 4 vCPUs (AMD EPYC), summing to 63 s.", "Together these used 92 vCPU-minutes."]}}